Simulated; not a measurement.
{"material": "amorphous Al₀.₈Sc₀.₂O₁.₅ on Si", "family": "amorphous insulators on silicon, germanium and other cubic channels", "design": {"channel": "Si", "host": "Al", "guest": "Sc", "share": 0.2, "nitrogen": 0}, "what": "one periodic stack of amorphous Al₀.₈Sc₀.₂O₁.₅ and Si(001), with two interfaces", "formula": "Al43Sc11O97Si88", "method": "A stack is periodic, with two abrupt interfaces on Si(001), and has no native oxide, interlayer, hydrogen or fixed charge. The insulator has just enough extra anions to take the electrons of the faces' cut bonds. The insulator was melted and quenched between the faces by the learned potential PET-MAD, with every mass set to 25 u, under restraints that keep the channel whole, its back bonds free of anions, the anions apart and the film unpolarised. Then r²SCAN relaxed it for up to about eight steps at one k-point, with the channel's inner planes held, and lined up the two sides by the potentials at their atoms. The insulator's edges are medians over 6 cells of the glass alone, which PET-MAD quenched and r²SCAN relaxed. They are from PBE0 with 1/ε∞ of exact exchange, in one snapshot of PET-MAD's zero-point and 300 K vibrations. The channel's edges are HSE06's at r²SCAN's lattice, with the valence edge raised as spin–orbit coupling raises r²SCAN's. The code is our DFT code, but for the channel's lattice and spin–orbit shift and the glass's ε∞, which are VASP's.", "check_against_measurements": {"summary": "This method failed its check, against internal photoemission from one group on 12 channels and photoemission from seven groups on silicon. Between channels, a change in the insulator's conduction edge over the channel's valence edge was 0.68 eV off (root mean square), where 0.5 was allowed and predicting no change gives 0.70. A change of insulator was 0.69 eV off for electrons, against 0.64, and 0.87 for holes, against 0.92. Without silica, both were about twice as far off as predicting no change. Against internal photoemission, the conduction edges of insulators other than silica lay 0.5 eV too low on silicon, on average, and 0.5 eV too high on germanium. Barriers for holes were 0.7 eV too high on average, and Al₂O₃'s and HfO₂'s on silicon 0.9 to 2.3 eV too high. Nine of the alloy channels weren't compared, SiGe among them. The channel's gap, which the barrier for electrons subtracts, is unchecked, as are the density, the permittivity and the bonds.", "properties": {}}, "caveats": ["The potential feels no long-range field, and it sets where the ions near the interface end up, and so the interface's dipole. Melting eight pairs again in r²SCAN moved their mean barriers by up to 0.7 eV, and the standard errors leave that out.", "A stack has a gap if r²SCAN gives it over 0.3 eV at its one k-point. The others are averaged in, and the mean is unsound if they are the majority.", "By our own rule, a cell is partly crystallised if its cations' strongest Bragg peak is over half a perfect crystal's. Glassy ones have 0.15 to 0.4 of it, and some lie between.", "The hybrid's gaps of these glasses can miss those of real films by about 2 eV either way. Silica's is 9.9 eV against a measured 8.9 (Afanas'ev and Stesmans, 2000)."], "why_null": "On silicon, melts by this potential put the conduction edges of Al₂O₃, AlN and ZrO₂ 0.9 to 1.7 eV below those from internal photoemission, so such melts' barriers are left null where the cations are mostly Al or mostly Zr.", "against_photoemission": "This very pair wasn't compared. In the check's Al₂O₃ on Si, the insulator's conduction edge over the channel's valence edge is 1.37 eV below the median of 4 series of measurements (whose values span 0.6 eV), and the barrier for holes is 1.87 eV above the median of 6 series of measurements (whose values span 1.0 eV). This design may miss by another amount.", "this_stack": {"electron_barrier_ev": null, "hole_barrier_ev": null, "r2scan_gap_at_one_k_point_ev": 0.698}, "mean_of_all_stacks": {"electron_barrier_ev": null, "hole_barrier_ev": null, "percent_with_a_gap": 70.0}, "partly_crystallised": false, "strongest_bragg_peak_of_the_cations": 0.167, "mean_atom_of_the_channel_faces": {"bonds_to_insulator_anions": 1.875, "bonds_to_insulator_cations": 0.0, "bonds_along_the_face": 0.0, "share_with_under_four_bonds": 0.125}, "largest_force_left_ev_angstrom": 0.045, "quench_ps": 13.8, "structure_from_learned_potential": {"lattice_angstrom": [[10.88, 0.0, 0.0], [0.0, 10.88, 0.0], [0.0, 0.0, 33.776]], "sites_fractional": [["Si", 0.9871, 0.9783, 0.4037], ["Si", 0.2568, 0.2751, 0.4003], ["Si", 0.0231, 0.5189, 0.4035], ["Si", 0.2332, 0.7236, 0.3978], ["Si", 0.5112, 0.0357, 0.4018], ["Si", 0.7263, 0.2344, 0.4051], ["Si", 0.4699, 0.4717, 0.4045], ["Si", 0.7779, 0.7857, 0.3918], ["Si", 0.1209, 0.3805, 0.3598], ["Si", 0.3704, 0.134, 0.3611], ["Si", 0.1246, 0.8729, 0.3618], ["Si", 0.3757, 0.6155, 0.3608], ["Si", 0.6196, 0.3727, 0.3641], ["Si", 0.8754, 0.1263, 0.3659], ["Si", 0.6149, 0.884, 0.3627], ["Si", 0.8747, 0.6197, 0.3631], ["Si", 0.9969, 0.2477, 0.3229], ["Si", 0.2493, 0.0006, 0.3225], ["Si", 0.9989, 0.7494, 0.3217], ["Si", 0.2493, 0.4991, 0.32], ["Si", 0.4999, 0.2524, 0.3213], ["Si", 0.7526, 0.0032, 0.3229], ["Si", 0.4998, 0.7477, 0.3229], ["Si", 0.7451, 0.4977, 0.3235], ["Si", 0.125, 0.125, 0.2818], ["Si", 0.375, 0.375, 0.2818], ["Si", 0.125, 0.625, 0.2818], ["Si", 0.375, 0.875, 0.2818], ["Si", 0.625, 0.125, 0.2818], ["Si", 0.875, 0.375, 0.2818], ["Si", 0.625, 0.625, 0.2818], ["Si", 0.875, 0.875, 0.2818], ["Si", 0.0, 0.0, 0.2416], ["Si", 0.25, 0.25, 0.2416], ["Si", 0.0, 0.5, 0.2416], ["Si", 0.25, 0.75, 0.2416], ["Si", 0.5, 0.0, 0.2416], ["Si", 0.75, 0.25, 0.2416], ["Si", 0.5, 0.5, 0.2416], ["Si", 0.75, 0.75, 0.2416], ["Si", 0.125, 0.375, 0.2013], ["Si", 0.375, 0.125, 0.2013], ["Si", 0.125, 0.875, 0.2013], ["Si", 0.375, 0.625, 0.2013], ["Si", 0.625, 0.375, 0.2013], ["Si", 0.875, 0.125, 0.2013], ["Si", 0.625, 0.875, 0.2013], ["Si", 0.875, 0.625, 0.2013], ["Si", 0.0, 0.25, 0.1611], ["Si", 0.25, 0.0, 0.1611], ["Si", 0.0, 0.75, 0.1611], ["Si", 0.25, 0.5, 0.1611], ["Si", 0.5, 0.25, 0.1611], ["Si", 0.75, 0.0, 0.1611], ["Si", 0.5, 0.75, 0.1611], ["Si", 0.75, 0.5, 0.1611], ["Si", 0.125, 0.125, 0.1208], ["Si", 0.375, 0.375, 0.1208], ["Si", 0.125, 0.625, 0.1208], ["Si", 0.375, 0.875, 0.1208], ["Si", 0.625, 0.125, 0.1208], ["Si", 0.875, 0.375, 0.1208], ["Si", 0.625, 0.625, 0.1208], ["Si", 0.875, 0.875, 0.1208], ["Si", 0.0034, 0.9999, 0.0794], ["Si", 0.2542, 0.2471, 0.0802], ["Si", 0.9983, 0.5039, 0.0797], ["Si", 0.2462, 0.7554, 0.0792], ["Si", 0.5005, 0.0017, 0.0781], ["Si", 0.7522, 0.2497, 0.08], ["Si", 0.4969, 0.5029, 0.0811], ["Si", 0.7461, 0.7564, 0.081], ["Si", 0.124, 0.3726, 0.0407], ["Si", 0.378, 0.1279, 0.0364], ["Si", 0.1306, 0.8811, 0.0361], ["Si", 0.381, 0.6415, 0.0394], ["Si", 0.6234, 0.3774, 0.0425], ["Si", 0.8848, 0.1318, 0.039], ["Si", 0.6311, 0.8825, 0.0368], ["Si", 0.8756, 0.6381, 0.0417], ["Si", 0.0318, 0.2302, 0.9959], ["Si", 0.24, 0.022, 0.9932], ["Si", 0.98, 0.7764, 0.9983], ["Si", 0.289, 0.4713, 0.0131], ["Si", 0.4888, 0.2765, 0.9982], ["Si", 0.7809, 0.9925, 0.9979], ["Si", 0.5284, 0.7357, 0.9961], ["Si", 0.7295, 0.5256, 0.0065], ["O", 0.5842, 0.6905, 0.6439], ["O", 0.2079, 0.8781, 0.6418], ["O", 0.8472, 0.7037, 0.7926], ["O", 0.3611, 0.3717, 0.4193], ["Al", 0.2106, 0.7423, 0.6142], ["Al", 0.7058, 0.277, 0.8612], ["Al", 0.4123, 0.8543, 0.4623], ["O", 0.2113, 0.5034, 0.6972], ["O", 0.2133, 0.1215, 0.5091], ["O", 0.9324, 0.5142, 0.9069], ["Sc", 0.1964, 0.208, 0.7739], ["Al", 0.5329, 0.4043, 0.7082], ["O", 0.7129, 0.7672, 0.5768], ["Al", 0.6234, 0.7503, 0.9134], ["O", 0.3643, 0.7984, 0.7037], ["O", 0.3778, 0.5967, 0.5086], ["O", 0.1346, 0.1274, 0.9837], ["O", 0.4719, 0.496, 0.6713], ["Sc", 0.3419, 0.0173, 0.6258], ["Sc", 0.3879, 0.892, 0.9076], ["O", 0.1073, 0.7537, 0.7071], ["O", 0.102, 0.7896, 0.8066], ["Al", 0.3658, 0.1611, 0.7131], ["Sc", 0.9208, 0.7803, 0.6967], ["Sc", 0.8519, 0.3391, 0.4951], ["O", 0.4423, 0.4574, 0.6], ["O", 0.7374, 0.057, 0.9575], ["Al", 0.5362, 0.5229, 0.853], ["O", 0.1392, 0.5389, 0.8432], ["O", 0.9379, 0.985, 0.6781], ["O", 0.1297, 0.6036, 0.6207], ["O", 0.6234, 0.2662, 0.6137], ["O", 0.3829, 0.2932, 0.5409], ["O", 0.6196, 0.6177, 0.9918], ["O", 0.9731, 0.2014, 0.4976], ["Al", 0.8772, 0.2822, 0.7816], ["O", 0.4386, 0.9939, 0.4404], ["O", 0.5088, 0.5136, 0.4482], ["O", 0.3464, 0.6725, 0.6294], ["O", 0.0161, 0.7106, 0.9573], ["O", 0.769, 0.7398, 0.9306], ["O", 0.1444, 0.9733, 0.736], ["Al", 0.9491, 0.7929, 0.8239], ["Al", 0.26, 0.1862, 0.5605], ["Al", 0.0953, 0.442, 0.8007], ["O", 0.9288, 0.478, 0.8189], ["O", 0.1993, 0.76, 0.5623], ["Al", 0.6413, 0.2358, 0.666], ["O", 0.6914, 0.3837, 0.6866], ["Al", 0.9744, 0.6009, 0.6127], ["Al", 0.8516, 0.8294, 0.6004], ["O", 0.0556, 0.9341, 0.5269], ["O", 0.8209, 0.4103, 0.7564], ["Al", 0.6252, 0.8258, 0.6167], ["O", 0.9709, 0.3638, 0.689], ["O", 0.4039, 0.558, 0.8269], ["O", 0.7684, 0.297, 0.4452], ["Al", 0.4404, 0.761, 0.6591], ["Al", 0.8328, 0.0387, 0.7144], ["Al", 0.7782, 0.3398, 0.5961], ["O", 0.3781, 0.1286, 0.7647], ["Al", 0.3569, 0.0249, 0.8048], ["Al", 0.851, 0.0494, 0.6376], ["O", 0.4233, 0.0185, 0.8507], ["O", 0.3798, 0.3825, 0.9878], ["O", 0.9066, 0.5051, 0.5194], ["O", 0.7916, 0.8891, 0.7307], ["Al", 0.0501, 0.78, 0.5385], ["O", 0.3015, 0.9695, 0.9537], ["O", 0.2471, 0.3844, 0.7891], ["Al", 0.9077, 0.6803, 0.9204], ["Al", 0.2643, 0.7071, 0.5155], ["O", 0.2259, 0.2512, 0.7159], ["O", 0.0537, 0.0216, 0.4431], ["O", 0.327, 0.8703, 0.7861], ["O", 0.9299, 0.4438, 0.6057], ["O", 0.8065, 0.2168, 0.8248], ["Al", 0.4675, 0.3028, 0.589], ["O", 0.8604, 0.6021, 0.7162], ["O", 0.5766, 0.8893, 0.8909], ["O", 0.3051, 0.7659, 0.4363], ["O", 0.5426, 0.7711, 0.4705], ["O", 0.9139, 0.9814, 0.591], ["O", 0.8767, 0.874, 0.4137], ["O", 0.6104, 0.3892, 0.8457], ["Sc", 0.7067, 0.8245, 0.7782], ["Al", 0.5303, 0.6228, 0.4861], ["Al", 0.5811, 0.0068, 0.8568], ["O", 0.8898, 0.2119, 0.6173], ["Sc", 0.9524, 0.1308, 0.5547], ["O", 0.4902, 0.4362, 0.7546], ["O", 0.9832, 0.4746, 0.4471], ["Al", 0.4016, 0.7646, 0.7538], ["O", 0.2993, 0.6339, 0.7624], ["Sc", 0.764, 0.5968, 0.5517], ["O", 0.7727, 0.2931, 0.9094], ["O", 0.5001, 0.2425, 0.6939], ["Al", 0.0454, 0.5278, 0.4932], ["O", 0.2702, 0.0216, 0.5719], ["O", 0.9032, 0.7222, 0.6401], ["O", 0.4811, 0.8919, 0.6281], ["O", 0.8873, 0.8913, 0.9886], ["O", 0.1006, 0.2268, 0.5753], ["Al", 0.9874, 0.553, 0.8602], ["O", 0.2931, 0.7773, 0.8784], ["O", 0.5875, 0.6338, 0.8819], ["O", 0.8965, 0.9397, 0.8164], ["O", 0.174, 0.4378, 0.5026], ["O", 0.5497, 0.2342, 0.9572], ["Al", 0.1022, 0.1468, 0.4718], ["O", 0.498, 0.7735, 0.9505], ["Al", 0.8914, 0.5601, 0.7706], ["O", 0.0361, 0.2907, 0.7861], ["O", 0.165, 0.3504, 0.6404], ["O", 0.1269, 0.6251, 0.4112], ["O", 0.7441, 0.9176, 0.6331], ["Al", 0.0293, 0.3122, 0.6154], ["O", 0.6599, 0.9888, 0.8107], ["Al", 0.8767, 0.3888, 0.9349], ["O", 0.3233, 0.0355, 0.6844], ["O", 0.9537, 0.7112, 0.8692], ["O", 0.8431, 0.1316, 0.7577], ["Al", 0.1647, 0.6192, 0.7298], ["O", 0.7459, 0.1211, 0.677], ["O", 0.7917, 0.4621, 0.9697], ["Al", 0.1609, 0.9198, 0.7832], ["O", 0.1045, 0.6798, 0.5004], ["O", 0.0574, 0.5474, 0.7613], ["Al", 0.805, 0.0625, 0.8055], ["Al", 0.3689, 0.4875, 0.7812], ["O", 0.644, 0.5609, 0.5149], ["O", 0.8045, 0.2725, 0.5487], ["O", 0.6238, 0.1268, 0.4136], ["Al", 0.5624, 0.5328, 0.6277], ["O", 0.941, 0.7105, 0.5691], ["O", 0.5547, 0.7527, 0.7636], ["Sc", 0.2926, 0.4967, 0.6413], ["Sc", 0.2531, 0.6864, 0.8333], ["Al", 0.8388, 0.4404, 0.7051], ["O", 0.9861, 0.2953, 0.9563], ["Sc", 0.3399, 0.4123, 0.4957], ["Al", 0.6732, 0.175, 0.9311], ["O", 0.1955, 0.0559, 0.81], ["O", 0.6989, 0.4919, 0.5994], ["O", 0.1814, 0.2372, 0.4385], ["O", 0.6359, 0.1395, 0.8804], ["Al", 0.1317, 0.3613, 0.6918], ["Al", 0.2147, 0.9688, 0.5274], ["O", 0.3137, 0.8605, 0.5046], ["O", 0.3636, 0.1961, 0.6078], ["Al", 0.2157, 0.8986, 0.6955]]}, "structure_after_r2scan": {"lattice_angstrom": [[10.88, 0.0, 0.0], [0.0, 10.88, 0.0], [0.0, 0.0, 33.776]], "sites_fractional": [["Si", 0.9898, 0.9842, 0.4016], ["Si", 0.2656, 0.2833, 0.4051], ["Si", 0.0283, 0.524, 0.4041], ["Si", 0.2374, 0.725, 0.3965], ["Si", 0.513, 0.0311, 0.4055], ["Si", 0.7247, 0.2324, 0.4044], ["Si", 0.4779, 0.4807, 0.4021], ["Si", 0.7865, 0.7926, 0.3902], ["Si", 0.123, 0.3783, 0.3628], ["Si", 0.3699, 0.1323, 0.3653], ["Si", 0.1258, 0.8737, 0.3616], ["Si", 0.3747, 0.6152, 0.3589], ["Si", 0.6205, 0.3718, 0.3635], ["Si", 0.8736, 0.1277, 0.365], ["Si", 0.6134, 0.8826, 0.3639], ["Si", 0.8778, 0.6204, 0.3634], ["Si", 0.9986, 0.249, 0.3232], ["Si", 0.2508, 0.0027, 0.3231], ["Si", 0.0003, 0.7507, 0.3215], ["Si", 0.2474, 0.4957, 0.3201], ["Si", 0.4973, 0.2495, 0.3222], ["Si", 0.7518, 0.0022, 0.3229], ["Si", 0.4999, 0.7481, 0.3222], ["Si", 0.7466, 0.498, 0.3233], ["Si", 0.125, 0.125, 0.2818], ["Si", 0.375, 0.375, 0.2818], ["Si", 0.125, 0.625, 0.2818], ["Si", 0.375, 0.875, 0.2818], ["Si", 0.625, 0.125, 0.2818], ["Si", 0.875, 0.375, 0.2818], ["Si", 0.625, 0.625, 0.2818], ["Si", 0.875, 0.875, 0.2818], ["Si", 0.0, 0.0, 0.2416], ["Si", 0.25, 0.25, 0.2416], ["Si", 0.0, 0.5, 0.2416], ["Si", 0.25, 0.75, 0.2416], ["Si", 0.5, 0.0, 0.2416], ["Si", 0.75, 0.25, 0.2416], ["Si", 0.5, 0.5, 0.2416], ["Si", 0.75, 0.75, 0.2416], ["Si", 0.125, 0.375, 0.2013], ["Si", 0.375, 0.125, 0.2013], ["Si", 0.125, 0.875, 0.2013], ["Si", 0.375, 0.625, 0.2013], ["Si", 0.625, 0.375, 0.2013], ["Si", 0.875, 0.125, 0.2013], ["Si", 0.625, 0.875, 0.2013], ["Si", 0.875, 0.625, 0.2013], ["Si", 0.0, 0.25, 0.1611], ["Si", 0.25, 0.0, 0.1611], ["Si", 0.0, 0.75, 0.1611], ["Si", 0.25, 0.5, 0.1611], ["Si", 0.5, 0.25, 0.1611], ["Si", 0.75, 0.0, 0.1611], ["Si", 0.5, 0.75, 0.1611], ["Si", 0.75, 0.5, 0.1611], ["Si", 0.125, 0.125, 0.1208], ["Si", 0.375, 0.375, 0.1208], ["Si", 0.125, 0.625, 0.1208], ["Si", 0.375, 0.875, 0.1208], ["Si", 0.625, 0.125, 0.1208], ["Si", 0.875, 0.375, 0.1208], ["Si", 0.625, 0.625, 0.1208], ["Si", 0.875, 0.875, 0.1208], ["Si", 0.0042, 0.9974, 0.0797], ["Si", 0.2555, 0.2454, 0.0803], ["Si", 0.9994, 0.5011, 0.0802], ["Si", 0.2469, 0.753, 0.0799], ["Si", 0.5009, 0.9996, 0.0786], ["Si", 0.7532, 0.2474, 0.0806], ["Si", 0.4981, 0.4999, 0.0817], ["Si", 0.7481, 0.7532, 0.0812], ["Si", 0.1202, 0.3667, 0.0406], ["Si", 0.3774, 0.1233, 0.037], ["Si", 0.1295, 0.8749, 0.0368], ["Si", 0.3789, 0.636, 0.0403], ["Si", 0.6221, 0.3718, 0.0436], ["Si", 0.8818, 0.1264, 0.0397], ["Si", 0.6288, 0.8772, 0.0376], ["Si", 0.8748, 0.631, 0.0419], ["Si", 0.0296, 0.2201, 0.9971], ["Si", 0.2391, 0.0149, 0.9952], ["Si", 0.9781, 0.7703, 0.9997], ["Si", 0.2887, 0.4633, 0.0149], ["Si", 0.4878, 0.271, 0.9996], ["Si", 0.7789, 0.9847, 0.9994], ["Si", 0.5279, 0.7271, 0.9982], ["Si", 0.728, 0.5174, 0.0078], ["O", 0.572, 0.6662, 0.645], ["O", 0.198, 0.8528, 0.643], ["O", 0.843, 0.685, 0.7956], ["O", 0.3711, 0.384, 0.4213], ["Al", 0.2002, 0.717, 0.6149], ["Al", 0.704, 0.2591, 0.862], ["Al", 0.4114, 0.8471, 0.4662], ["O", 0.2025, 0.4783, 0.6992], ["O", 0.2027, 0.106, 0.5113], ["O", 0.9309, 0.5022, 0.9101], ["Sc", 0.193, 0.1901, 0.777], ["Al", 0.5239, 0.3799, 0.7102], ["O", 0.701, 0.7441, 0.5782], ["Al", 0.6197, 0.7338, 0.9155], ["O", 0.3559, 0.7757, 0.7054], ["O", 0.3545, 0.5673, 0.5018], ["O", 0.1326, 0.1182, 0.9848], ["O", 0.463, 0.4709, 0.6731], ["Sc", 0.33, 0.9925, 0.627], ["Sc", 0.3861, 0.8784, 0.91], ["O", 0.0989, 0.7277, 0.7081], ["O", 0.1005, 0.768, 0.8093], ["Al", 0.3555, 0.1371, 0.7143], ["Sc", 0.913, 0.756, 0.6977], ["Sc", 0.837, 0.3186, 0.4976], ["O", 0.4301, 0.4339, 0.602], ["O", 0.7319, 0.0471, 0.9592], ["Al", 0.5358, 0.5059, 0.8547], ["O", 0.1382, 0.5205, 0.8463], ["O", 0.9298, 0.9627, 0.6786], ["O", 0.1181, 0.5794, 0.6219], ["O", 0.6113, 0.2436, 0.6158], ["O", 0.366, 0.2718, 0.5434], ["O", 0.6199, 0.6107, 0.9927], ["O", 0.9679, 0.1894, 0.4993], ["Al", 0.8736, 0.2594, 0.7825], ["O", 0.4534, 0.987, 0.4463], ["O", 0.5393, 0.5425, 0.4398], ["O", 0.3343, 0.6475, 0.6316], ["O", 0.0143, 0.7034, 0.9587], ["O", 0.7666, 0.728, 0.9322], ["O", 0.136, 0.9453, 0.7377], ["Al", 0.9474, 0.7749, 0.8259], ["Al", 0.2493, 0.1626, 0.5632], ["Al", 0.0905, 0.4236, 0.804], ["O", 0.9265, 0.4621, 0.8225], ["O", 0.1909, 0.7344, 0.5629], ["Al", 0.6313, 0.2116, 0.668], ["O", 0.6829, 0.3578, 0.6901], ["Al", 0.9629, 0.5767, 0.6128], ["Al", 0.8401, 0.8052, 0.6018], ["O", 0.0427, 0.9157, 0.529], ["O", 0.8143, 0.3909, 0.7603], ["Al", 0.6138, 0.8018, 0.6181], ["O", 0.9605, 0.3405, 0.6941], ["O", 0.4033, 0.5411, 0.8289], ["O", 0.7673, 0.2921, 0.4453], ["Al", 0.4294, 0.737, 0.6604], ["Al", 0.8276, 0.0159, 0.7156], ["Al", 0.7667, 0.316, 0.5978], ["O", 0.3725, 0.106, 0.7658], ["Al", 0.3527, 0.0035, 0.8062], ["Al", 0.8394, 0.0257, 0.6386], ["O", 0.4216, 0.0025, 0.8517], ["O", 0.3795, 0.3775, 0.9891], ["O", 0.8835, 0.489, 0.5188], ["O", 0.7883, 0.8671, 0.7328], ["Al", 0.0403, 0.7605, 0.5402], ["O", 0.3015, 0.9614, 0.9556], ["O", 0.243, 0.3658, 0.7926], ["Al", 0.9057, 0.6684, 0.9224], ["Al", 0.2514, 0.6852, 0.5143], ["O", 0.2164, 0.228, 0.7185], ["O", 0.0617, 0.0406, 0.4387], ["O", 0.3229, 0.8486, 0.7884], ["O", 0.9194, 0.4188, 0.6067], ["O", 0.803, 0.1951, 0.8259], ["Al", 0.4547, 0.2802, 0.5904], ["O", 0.8524, 0.5812, 0.7195], ["O", 0.5736, 0.8701, 0.8915], ["O", 0.3209, 0.7721, 0.4317], ["O", 0.5266, 0.7606, 0.4857], ["O", 0.8988, 0.959, 0.592], ["O", 0.8801, 0.8799, 0.4147], ["O", 0.6088, 0.3722, 0.8465], ["Sc", 0.7014, 0.801, 0.7796], ["Al", 0.5149, 0.6043, 0.4869], ["Al", 0.5792, 0.9889, 0.858], ["O", 0.8777, 0.1895, 0.6199], ["Sc", 0.9422, 0.1063, 0.5547], ["O", 0.4839, 0.4142, 0.7567], ["O", 0.9863, 0.4722, 0.4467], ["Al", 0.3949, 0.7428, 0.7553], ["O", 0.2937, 0.612, 0.7641], ["Sc", 0.741, 0.5749, 0.5515], ["O", 0.7694, 0.2791, 0.9102], ["O", 0.4898, 0.2187, 0.6958], ["Al", 0.0269, 0.5129, 0.4953], ["O", 0.2602, 0.9976, 0.5725], ["O", 0.892, 0.6967, 0.6414], ["O", 0.4696, 0.8679, 0.6296], ["O", 0.8863, 0.8855, 0.9896], ["O", 0.0889, 0.1985, 0.5779], ["Al", 0.9869, 0.5375, 0.8634], ["O", 0.2934, 0.7612, 0.881], ["O", 0.5842, 0.6116, 0.8861], ["O", 0.9017, 0.9235, 0.8184], ["O", 0.1441, 0.4177, 0.5124], ["O", 0.5478, 0.2274, 0.9586], ["Al", 0.1026, 0.1517, 0.4732], ["O", 0.4952, 0.7634, 0.9524], ["Al", 0.8874, 0.5402, 0.7738], ["O", 0.0317, 0.2718, 0.7891], ["O", 0.1507, 0.3262, 0.6427], ["O", 0.133, 0.6283, 0.4133], ["O", 0.7333, 0.8916, 0.6353], ["Al", 0.0175, 0.2873, 0.6165], ["O", 0.6609, 0.9654, 0.8127], ["Al", 0.8712, 0.3758, 0.9364], ["O", 0.3123, 0.0115, 0.6857], ["O", 0.9529, 0.6961, 0.8714], ["O", 0.8411, 0.1093, 0.7589], ["Al", 0.1585, 0.5956, 0.7316], ["O", 0.7352, 0.0956, 0.679], ["O", 0.7854, 0.4472, 0.9713], ["Al", 0.1553, 0.8988, 0.7854], ["O", 0.0897, 0.6629, 0.5011], ["O", 0.0526, 0.5273, 0.7642], ["Al", 0.8048, 0.0408, 0.807], ["Al", 0.3648, 0.4682, 0.7837], ["O", 0.6125, 0.5279, 0.5191], ["O", 0.7933, 0.2467, 0.5507], ["O", 0.6243, 0.1253, 0.4155], ["Al", 0.5508, 0.508, 0.6293], ["O", 0.9311, 0.6891, 0.5705], ["O", 0.5481, 0.7315, 0.7654], ["Sc", 0.2804, 0.472, 0.6428], ["Sc", 0.2521, 0.6689, 0.8363], ["Al", 0.8284, 0.419, 0.7086], ["O", 0.9816, 0.2832, 0.9575], ["Sc", 0.3021, 0.379, 0.4969], ["Al", 0.6684, 0.1636, 0.9322], ["O", 0.1918, 0.0351, 0.8117], ["O", 0.6876, 0.4681, 0.6012], ["O", 0.2065, 0.2562, 0.4492], ["O", 0.632, 0.123, 0.8818], ["Al", 0.1205, 0.3372, 0.6942], ["Al", 0.2008, 0.9517, 0.5273], ["O", 0.2919, 0.8416, 0.5033], ["O", 0.3531, 0.1723, 0.6101], ["Al", 0.2059, 0.8735, 0.6967]]}, "definitions": "The barrier for holes is the channel's valence edge less the insulator's, and that for electrons is the insulator's conduction edge less the channel's. By our own rule, the glass's valence edge passes over one filled level for every 20 anions, which in oxides usually puts it 0.2 to 0.7 eV under the highest, and with nitrogen can put it further. Its conduction edge passes over up to as many empty levels that are spread over fewer than ten atoms.", "run_times": ["r²SCAN and HSE06 on the channel's crystal in our DFT code (8 atoms): 26 s on 16 vCPUs (Intel Xeon).", "melt, quench and vibrations of the glass with PET-MAD, 6 runs (125 atoms): 2,991 to 3,122 s each on 4 vCPUs (AMD EPYC).", "r²SCAN relaxation of the glass in our DFT code, 6 runs (125 atoms): 108 to 453 s each on 16 vCPUs (AMD EPYC, Intel Xeon).", "levels of the glass in our DFT code, once with HSE06 and twice with dielectric-dependent PBE0, 6 runs (125 atoms): 178 to 411 s each on 16 vCPUs (AMD EPYC, Intel Xeon).", "melt and quench of the insulator on the channel with PET-MAD, 10 runs (239 atoms): 717 to 1,702 s each on 16 vCPUs (AMD EPYC, Intel Xeon).", "r²SCAN relaxation of the stack in our DFT code, 10 runs (239 atoms): 84 to 272 s each on 16 vCPUs (AMD EPYC, Intel Xeon)."]}